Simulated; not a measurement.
{"formula": "Rb2RhCl2F4", "space_group": "I4/mmm", "property": "refractive index and optical absorption", "method": {"name": "r²SCAN by independent particles, moved to HSE06's gap, without excitons, local fields, phonons or spin–orbit coupling", "program": "dft", "known_error": "We have no test on magnets, and in our tests on 54 other crystals with direct gaps over 1.2 eV, it missed the refractive index measured below the gap by 3% on average."}, "notes": ["The onsets share the error of HSE06's gap. In our one test on a magnet of a 4d or 5d metal HSE06's gap was about 2 eV wider than the measured one, and in 44 magnetic insulators of 3d metals it missed by 0.7 eV on average.", "Coordinates of k are in the reciprocal axes of the conventional cell.", "The remaining notes are on the crystal's structure and ground state.", "r²SCAN can choose the wrong magnetic order, or give one to a crystal that really has none."], "caution": "Some of these results are doubtful; see the notes after them.", "values": {"refractive_index_at_long_wavelengths": 1.71, "electronic_permittivity": 2.92, "refractive_index_at_589_nm": 1.76, "refractive_index_at_589_nm_by_polarisation": {"across c": 1.7, "along c": 1.89}, "birefringence_at_long_wavelengths": 0.171, "birefringence_at_589_nm": 0.19, "abbe_number": null, "onset_of_direct_absorption_at_1_per_μm_eV": 2.28, "onset_above_band_gap_eV": 0.3, "onset_of_direct_absorption_at_10_per_μm_eV": 5.06, "direct_absorption_at_589_nm_per_μm": 0.38, "efficiency_of_an_ideal_solar_cell_0.5_μm_thick_by_direct_absorption_percent": 5.0}, "structure": {"cell": {"a": 6.669, "c": 8.405}, "sites": [["Rb", "4d", 0, 0.5, 0.25], ["Rh", "2a", 0, 0, 0], ["Cl", "4e", 0, 0, 0.2775], ["F", "8h", 0.2026, 0.2026, 0]], "relaxed_in": "r²SCAN", "starting_structure": "a calculated one from the Alexandria database"}, "ground_state": {"method": "r²SCAN", "program": "dft", "energy_above_hull_meV_per_atom": 18, "magnetic_order": "ferromagnetic", "kind_of_order_is_decided_in_this_method": false}, "notes_on_the_results": {"notes": ["Every transition is moved up by 1.55 eV, which makes the least direct gap 1.98 eV, as in HSE06. That is also its band gap.", "The transition across r²SCAN's least direct gap, at the zone-boundary point k = (0, 0, 1), is forbidden or nearly so: its Kane energy 2|p|²/m is under 0.01 eV. The first transition at that point whose mean Kane energy is 1 eV or more lies 3.06 eV higher.", "Some polarisation reaches 1 per μm at 2.25 eV, and each has done so by 2.34 eV. But they don't all reach it at once until 4.67 eV. By axis, it is first reached at 2.25 eV across c and 2.34 eV along c.", "Up to 9 eV, the mean ε₂, smoothed by 0.1 eV, has peaks of 5.6 at 5.2 eV, 3.7 at 5.7 eV, 2.9 at 7.8 eV and 4.8 at 8.6 eV.", "Light of 589 nm lies above the direct gap, so the index there is the real part of a complex one, which we haven't tested and which can change fast with the wavelength. The mean index rises by 0.0052 from 656 to 486 nm, for an Abbe number of 147.3, which doesn't count, since the crystal absorbs at or near those wavelengths.", "Sunlight (AM1.5G) offers 15.0 mA/cm² above the band gap of 1.98 eV, of which a film 500 nm thick on a mirror, with no reflection at its front, absorbs 3.3. With only the radiative loss of a perfect absorber with that gap, a film's efficiency would be 5.0%. That is as uncertain as the absorption near the edge.", "The shift exceeds the gap that it corrects, so the strength of the absorption near the edge is uncertain. Where that absorption is strong, the index is uncertain too, even at long wavelengths. In a magnet one shift for all transitions is crude, and those within an ion's own shell, which colour many such crystals, are missing.", "The remaining notes are on the crystal's structure and ground state.", "The magnetic order is undecided, since the lowest states are too close to rank with confidence.", "The gap depends on the order: in r²SCAN and on the same k-points, another state, with opposed spins and no net moment, has a gap that is 0.07 eV wider.", "Without a U, the gap in r²SCAN of a compound with moments on an open d shell can be several times too narrow.", "The ground state leaves out spin–orbit coupling, which is strong on Rh, and can change or remove the moments, and with them the order and any gap."]}, "run_times": {"this_property": ["HSE06 single point with band energies (9 atoms, 45 k-points, bands at 5 k-points, spin-polarised): 30 s on 16 vCPUs (Intel Xeon).", "r²SCAN single point with independent-particle optics (9 atoms, 192 k-points, 48-point k-mesh for the optics, 81 bands, k·p interpolation between the k-points, spin-polarised): 73 s on 4 vCPUs (Intel Xeon).", "r²SCAN single point with independent-particle optics (9 atoms, 192 k-points, 1 k-point for the optics, 17 empty bands, spin-polarised): 32 s on 4 vCPUs (Intel Xeon).", "Together these used 15 vCPU-minutes."]}}